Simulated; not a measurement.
{"title": "NH₃(g) → NH₂* + H*, at two bonded surface atoms (bare Ga and bare P) on GaP(110)", "sort": "dissociative adsorption", "process": "epitaxy on GaP from the vapour, or its doping, pretreatment or contamination", "equation": "NH₃(g) → NH₂* + H*", "surface": "GaP(110): unreconstructed, and the face of cleavage rather than the usual one of growth. It is clean. The site is two bonded surface atoms (Ga and P), which are bare. In the equation, * marks a group on the surface.", "molecules": ["ammonia"], "series": [{"series": "dissociative adsorption, as the reaction changes (crystal: GaP; face: (110); cover of the other sites: none; at two bonded surface atoms (bare Ga and bare P))", "what_changes": "the reaction", "here": "NH₃(g) → NH₂* + H*"}, {"series": "dissociative adsorption, as the crystal changes (reaction: NH₃(g) → NH₂* + H*; face: (110); cover of the other sites: none; site: two bonded surface atoms)", "what_changes": "the crystal", "here": "GaP, at two bonded surface atoms (bare Ga and bare P)"}], "method": {"slab": "The slab has 5 atomic layers, and was built at the bulk's r²SCAN+rVV10 lattice constants. Its lowest layer is held, as is the underside's ending of H. The top's reconstruction and cover were chosen, and weren't tested against others. For this record DFT relaxed all but the 24 held atoms of the slab's 72 (Ga₃₀P₃₀H₁₂), in a periodic cell of 11.53 by 10.87 Å at 90° (1.25 nm²) that is 25 Å high. Any DFT that went into making the slab beforehand, as for its lattice constants, was done in our DFT code, another plane-wave PAW code.", "dft": "Plane-wave PAW DFT in VASP 6.6.1, with a cutoff of 500 eV, a 2×2 mesh of k-points shifted from Γ by 0.5 and 0.5 of a step, Gaussian smearing of 0.02 eV and a dipole correction. Each gas is one molecule in a box, at the same cutoff. The PAW datasets are VASP's Ga_d, H_GW, N_GW_new and P_h, whose projectors are applied in real space on slabs. Structures were converged on r²SCAN+rVV10's own forces, to 0.03 eV/Å unless a doubt says otherwise, by our optimiser, in which a learned potential only chooses the next point. Each energy is then a single point from a fresh start, with its total moment held at a whole number. Where a closed shell on a slab had orbitals that polarise easily, or a narrow gap, a start with opposed moments was tried too, and a triplet if that won, if the gap was narrow or, in r²SCAN+rVV10, if one atom had filled and empty levels close together. A molecule with a small gap was tried at other total moments. Other methods began from r²SCAN+rVV10's moments, and on a slab kept an open shell's total. The lowest state is given, and that search can miss a lower one. The values in HSE06-D3(BJ), rev-vdW-DF2 and RPBE are such single points on r²SCAN+rVV10's structures, and not those methods' own minima or saddles. RPBE has no dispersion term, so can put a state that dispersion binds, as it does a large adsorbed molecule, far too high. Short launches in RPBE start each run, seed its spins, and print the charges of r²SCAN+rVV10's orbitals, which they then hold still. Their energies and forces, of which VASP can warn, aren't used.", "search": "Paths were searched with the potential PET-MAD (PET-MAD-S 1.6, learned from r²SCAN without spin), with D3(BJ) added. From 2 choices of reacting atoms it relaxed 99 poses with the bonds half made, tried to climb from 15 of them to saddles, and drove the bonds from 10 other starts, and found 10 paths, repeats included. The choices were of these sorts: NH₂ goes to the Ga atom and H to the P atom; NH₂ goes to the P atom and H to the Ga atom. One of the lowest paths was then tried in DFT. Each saddle has a negative curvature in DFT, and was followed down on both sides. A lower path, or another reaction altogether, may exist. Any barrier between the gas and the path's start wasn't searched for in DFT.", "zero_point_terms": "They are harmonic, from the vibrations of 10 atoms at and around the reacting bonds, with all the others held. Each is for r²SCAN+rVV10's own states, and needn't suit a method whose value is between others. DFT's are from central differences of 0.03 Å, which soften the turning of an X–H, so that a free H₂'s or HF's reads up to about 200i cm⁻¹. "}, "known_errors": ["This sort of step missed our check against measurements. Against 3 measured activation energies of hydrides' and HCl's sticking on Si(001) and Ge(001), with zero-point terms added and the lowest of our mechanisms for each, r²SCAN+rVV10 was off by 0.33 eV on average (98% of their mean size), and too low in each. On the same structures the error was 0.26 eV (77%) in HSE06-D3(BJ), 0.21 eV (62%) in rev-vdW-DF2, 0.19 eV (57%) in RPBE. An apparent activation energy of sticking is only a rough measure of the saddle's energy from the gas. These checks, and any counts of repeated searches, are from calculations in our DFT code, another code. On our DFT code's structures for 81 cases, VASP's barriers and energies differed from that code's by a mean 0.016 eV in r²SCAN+rVV10 (1.4% of their mean size), by 0.009 eV or less in HSE06-D3(BJ) and RPBE (under 1%), and by 0.031 eV in rev-vdW-DF2 (3%). In the 38 quickest of 64 cases that were repeated whole, r²SCAN+rVV10's values differed by a median 0.013 eV (1%). But three of those searches ended with another path or site, and had values up to fourfold, or 1.5 eV, apart.", "In 94 random steps of this kind, a second search with two to four times the tries found a path more than 0.1 eV lower, or one with no barrier, in 6, where barriers averaged 1.0 eV. Six slower ones hadn't ended, and neither search can find a mechanism that wasn't among its routes.", "In our DFT code, a finer k-mesh moved barriers and reaction energies by under 0.01 eV on average (under 1%), and by 0.17 eV at most.", "Energies are electronic ones, extrapolated to no smearing, with no zero-point, thermal or entropy terms and no spin–orbit coupling. They hold for this slab and coverage, and the slab's size wasn't varied for this case."], "reacting_bonds": {"site_and_mechanism": "NH₂ goes to the Ga atom and H to the P atom", "bonds_to_form": ["N73–Ga5", "H74–P2"], "bonds_to_break": ["N73–H74"]}, "outcome": "One saddle was found on the path.", "values": [{"quantity": "barrier", "definition": "The energy of the saddle less that of the path's start.", "eV": {"r²SCAN+rVV10": 1.98, "HSE06-D3(BJ)": 2.05, "rev-vdW-DF2": 1.89, "RPBE": 1.91}, "agreement": "The slab's 3 methods with dispersion span 0.16 eV, or 8% of r²SCAN+rVV10's value.", "zero_point_term_to_add_eV": {"r²SCAN+rVV10": -0.2}}, {"quantity": "saddle's energy from the gas", "definition": "The energy of the saddle less that of the reactants apart. It's negative where the saddle lies below the gas's level.", "eV": {"r²SCAN+rVV10": 0.52, "HSE06-D3(BJ)": 0.59, "rev-vdW-DF2": 0.59, "RPBE": 1.08}, "agreement": "The slab's 3 methods with dispersion agree on the sign, and span 0.07 eV, or 13% of r²SCAN+rVV10's value. RPBE, without dispersion, has the same sign as r²SCAN+rVV10.", "zero_point_term_to_add_eV": {"r²SCAN+rVV10": -0.07}}, {"quantity": "reverse barrier", "definition": "The energy of the saddle less that of the path's end.", "eV": {"r²SCAN+rVV10": 1.03, "HSE06-D3(BJ)": 1.1, "rev-vdW-DF2": 0.99, "RPBE": 1.05}, "agreement": "The slab's 3 methods with dispersion span 0.11 eV, or 11% of r²SCAN+rVV10's value.", "zero_point_term_to_add_eV": {"r²SCAN+rVV10": -0.05}}, {"quantity": "adsorption energy", "definition": "The energy of the path's start less that of the reactants apart. It's negative where the gas binds, before it reacts. Only places near the reacting sites were searched.", "eV": {"r²SCAN+rVV10": -1.46, "HSE06-D3(BJ)": -1.47, "rev-vdW-DF2": -1.31, "RPBE": -0.83}, "agreement": "The slab's 3 methods with dispersion agree on the sign, and span 0.16 eV, or 11% of r²SCAN+rVV10's value. RPBE, without dispersion, has the same sign as r²SCAN+rVV10.", "zero_point_term_to_add_eV": {"r²SCAN+rVV10": 0.12}}, {"quantity": "reaction energy", "definition": "The energy of the path's end less that of the reactants apart. It's negative where the step releases energy. The product is the minimum in which this path ends, and may not be the lowest.", "eV": {"r²SCAN+rVV10": -0.51, "HSE06-D3(BJ)": -0.51, "rev-vdW-DF2": -0.41, "RPBE": 0.03}, "agreement": "The slab's 3 methods with dispersion agree on the sign, and span 0.10 eV, or 20% of r²SCAN+rVV10's value.", "zero_point_term_to_add_eV": {"r²SCAN+rVV10": -0.03}}], "rate_constants": {"about": "log₁₀ of rates in s⁻¹ over one saddle at one site, by harmonic transition-state theory. Each takes its method's energies, and r²SCAN+rVV10's quantum vibrations of the atoms that the zero-point terms cover, with those under 50 cm⁻¹ raised to that. The spread is that of the methods with dispersion. It isn't the whole error, since tunnelling, other paths, anharmonic motion and the other atoms' entropy are left out. None is given where a barrier is too low for the theory, or from a molecule that the method binds by under 3kT. They haven't been checked against measurements, and aren't rates of growth or etching.", "tables": [{"of": "From the gas over the saddle. It's for a free site and an ideal gas at 1 Torr, and holds while adsorbed molecules mostly desorb again. None is given where they would mostly fill the site.", "rates": [{"celsius": 400, "log10_per_second": {"r²SCAN+rVV10": -1.0, "HSE06-D3(BJ)": -1.6, "rev-vdW-DF2": -1.6, "RPBE": -5.3}, "spread_in_decades": 0.6}, {"celsius": 550, "log10_per_second": {"r²SCAN+rVV10": -0.4, "HSE06-D3(BJ)": -0.8, "rev-vdW-DF2": -0.8, "RPBE": -3.8}, "spread_in_decades": 0.4}, {"celsius": 700, "log10_per_second": {"r²SCAN+rVV10": 0.1, "HSE06-D3(BJ)": -0.2, "rev-vdW-DF2": -0.2, "RPBE": -2.8}, "spread_in_decades": 0.3}]}, {"of": "From the path's start over the saddle. The molecule can desorb instead, so this doesn't rank gases by how readily they react.", "rates": [{"celsius": 400, "log10_per_second": {"r²SCAN+rVV10": -0.7, "HSE06-D3(BJ)": -1.2, "rev-vdW-DF2": 0.0, "RPBE": -0.2}, "spread_in_decades": 1.2}, {"celsius": 550, "log10_per_second": {"r²SCAN+rVV10": 1.8, "HSE06-D3(BJ)": 1.4, "rev-vdW-DF2": 2.3, "RPBE": 2.3}, "spread_in_decades": 0.9}, {"celsius": 700, "log10_per_second": {"r²SCAN+rVV10": 3.6, "HSE06-D3(BJ)": 3.2, "rev-vdW-DF2": 4.0, "RPBE": 3.9}, "spread_in_decades": 0.8}]}, {"of": "Backwards from the path's end over the saddle.", "rates": [{"celsius": 400, "log10_per_second": {"r²SCAN+rVV10": 5.0, "HSE06-D3(BJ)": 4.5, "rev-vdW-DF2": 5.3, "RPBE": 4.9}, "spread_in_decades": 0.8}, {"celsius": 550, "log10_per_second": {"r²SCAN+rVV10": 6.3, "HSE06-D3(BJ)": 5.9, "rev-vdW-DF2": 6.6, "RPBE": 6.2}, "spread_in_decades": 0.7}, {"celsius": 700, "log10_per_second": {"r²SCAN+rVV10": 7.3, "HSE06-D3(BJ)": 6.9, "rev-vdW-DF2": 7.5, "RPBE": 7.2}, "spread_in_decades": 0.6}]}]}, "notes": ["HSE06-D3(BJ)'s exact exchange is on VASP's coarser grid (PRECFOCK = Fast). "], "states": {"about": "All of these are r²SCAN+rVV10's, unless a key names another method. An atom's number is its place in the cell, and a bonded neighbour is any atom within about 1.3 times the sum of the covalent radii, which at a saddle can be a mere contact. Energies count from the surface before the step, with any arriving gas far away. An imaginary wavenumber is from DFT's curvature along a direction that the optimiser's model gave, so its size is roughly a lower limit. Stiff vibrations are the harmonic ones above 1300 cm⁻¹, of the atoms around the reacting bonds alone. A slab's gap and edges are those of the whole thin slab at its k-points, surface states and underside included, so they aren't the material's own. Those points omit Γ, so they can overstate even the slab's gap, and serve only to compare states. Where a molecule has no bound empty level, its LUMO is a state of its box. The dipole is the whole cell's, and is positive where its positive end is on top. Bader's charges are from VASP's smooth valence density, in basins that critic2 found, and in tests lay up to 0.23 e from those of our DFT code (about 6% of Si's, and 10% of H's). ", "in_order": [{"state": "the surface before the step", "is": "a minimum", "bonded_neighbours_Å": {"P2": "Ga5 2.31, Ga4 2.31, Ga14 2.37", "Ga5": "P2 2.31, P3 2.31, P17 2.32"}, "bader_charges_e": {"P2": -0.77, "Ga5": 0.8}, "gap_eV": {"r²SCAN+rVV10": 1.87, "HSE06-D3(BJ)": 2.34}, "band_edges_from_the_vacuum_eV": {"r²SCAN+rVV10": {"highest_filled": -5.79, "lowest_empty": -3.92}, "HSE06-D3(BJ)": {"highest_filled": -6.03, "lowest_empty": -3.69}}, "dipole_e_Å": -0.24}, {"state": "the arriving gas", "is": "a molecule of NH₃", "lengths_Å": {"N73–H74": 1.01}, "stiff_vibrations_per_cm": [1666, 1666, 3452, 3574, 3576], "bonded_neighbours_Å": {"N73": "H75 1.01, H76 1.01, H74 1.01", "H74": "N73 1.01"}, "bader_charges_e": {"N73": -1.25, "H74": 0.42}, "homo_lumo_gap_eV": {"r²SCAN+rVV10": 6.2, "HSE06-D3(BJ)": 6.75}}, {"state": "the path's start", "is": "a minimum", "energy_eV": -1.46, "lengths_Å": {"N73–Ga5": 2.08, "H74–P2": 3.57, "N73–H74": 1.02}, "stiff_vibrations_per_cm": [1617, 1636, 3299, 3374, 3517], "bonded_neighbours_Å": {"P2": "Ga4 2.30, Ga5 2.35, Ga14 2.35", "Ga5": "N73 2.08, P17 2.34, P2 2.35, P3 2.35", "N73": "H74 1.02, H76 1.02, H75 1.03, Ga5 2.08", "H74": "N73 1.02"}, "bader_charges_e": {"P2": -0.82, "Ga5": 0.98, "N73": -1.32, "H74": 0.47, "sum over the atoms from the gas": 0.1}, "gap_eV": {"r²SCAN+rVV10": 1.91, "HSE06-D3(BJ)": 2.38}, "dipole_e_Å": 0.18}, {"state": "the saddle", "is": "a saddle", "energy_eV": 0.52, "lengths_Å": {"N73–Ga5": 1.94, "H74–P2": 1.57, "N73–H74": 1.67}, "angles_deg": {"H74–N73–Ga5": 80, "N73–H74–P2": 123}, "imaginary_wavenumber_per_cm": 1016, "stiff_vibrations_per_cm": [1513, 1537, 3440, 3539], "bonded_neighbours_Å": {"P2": "H74 1.57, Ga4 2.30, Ga14 2.35, Ga5 2.39", "Ga5": "N73 1.94, P17 2.33, P3 2.34, P2 2.39", "N73": "H76 1.02, H75 1.02, Ga5 1.94", "H74": "P2 1.57"}, "bader_charges_e": {"P2": -0.69, "Ga5": 1.06, "N73": -1.29, "H74": 0.12, "sum over the atoms from the gas": -0.32}, "gap_eV": {"r²SCAN+rVV10": 1.92, "HSE06-D3(BJ)": 2.39}, "dipole_e_Å": -0.05}, {"state": "the path's end", "is": "a minimum", "energy_eV": -0.51, "lengths_Å": {"N73–Ga5": 1.86, "H74–P2": 1.42, "N73–H74": 3.75}, "stiff_vibrations_per_cm": [1547, 2399, 3453, 3550], "bonded_neighbours_Å": {"P2": "H74 1.42, Ga4 2.33, Ga14 2.37, Ga5 2.45", "Ga5": "N73 1.86, P3 2.34, P17 2.39, P2 2.45", "N73": "H76 1.01, H75 1.02, Ga5 1.86", "H74": "P2 1.42"}, "bader_charges_e": {"P2": -0.14, "Ga5": 1.12, "N73": -1.35, "H74": -0.42, "sum over the atoms from the gas": -0.94}, "gap_eV": {"r²SCAN+rVV10": 1.88, "HSE06-D3(BJ)": 2.39}, "dipole_e_Å": -0.25}]}, "structures": {"about": "Positions in Å of the reacting groups and the atoms that hold them, with the vacuum along +z. The slab is periodic in its plane, so two bonded atoms may be printed a cell apart. The minima and saddles are r²SCAN+rVV10's.", "the path's start": "P2 3.85 1.15 15.16; P3 7.68 1.16 15.17; Ga4 1.93 2.26 14.57; Ga5 5.76 2.46 14.79; Ga14 3.85 -0.03 13.13; P17 5.77 4.00 13.02; N73 5.75 3.82 16.37; H74 5.70 3.36 17.28; H75 4.95 4.46 16.29; H76 6.58 4.41 16.35", "the saddle": "P2 3.85 1.31 14.88; P3 7.68 1.14 15.15; Ga4 1.82 2.34 14.51; Ga5 5.87 2.59 14.86; Ga14 3.84 -0.17 13.06; P17 5.79 4.05 13.05; N73 5.29 2.99 16.67; H74 4.32 1.68 16.33; H75 4.71 3.81 16.78; H76 6.00 3.00 17.40", "the path's end": "P2 3.87 1.38 14.85; P3 7.70 1.11 15.20; Ga4 1.78 2.34 14.53; Ga5 5.95 2.67 15.08; Ga14 3.85 -0.10 13.00; P17 5.77 3.97 13.08; N73 5.70 3.59 16.67; H74 3.69 0.51 15.95; H75 5.17 4.45 16.58; H76 6.58 3.83 17.14"}, "run_times": ["relaxations with the learned potential PET-MAD and D3(BJ) (72 atoms): 32 s on 8 vCPUs (AMD EPYC).", "search for the step's paths with the learned potential PET-MAD and D3(BJ) (76 atoms): 817 s on 16 vCPUs (Intel Xeon).", "r²SCAN+rVV10 relaxation in VASP, with the learned potential PET-MAD choosing the steps, 3 runs (72 to 76 atoms): 681 to 1,573 s each on 32 vCPUs (AMD EPYC, Intel Xeon).", "r²SCAN+rVV10 single point in VASP, after a rough start in RPBE, 6 runs (72 to 76 atoms): 438 to 902 s each on 32 vCPUs (AMD EPYC, Intel Xeon).", "r²SCAN+rVV10 relaxation of a molecule in VASP, with the learned potential PET-MAD choosing the steps (4 atoms): 162 s on 8 vCPUs (AMD EPYC).", "r²SCAN+rVV10 single point of a molecule in VASP, after a rough start in RPBE (4 atoms): 117 s on 8 vCPUs (AMD EPYC).", "r²SCAN+rVV10 search for saddles and their ends in VASP, with the learned potential PET-MAD choosing the steps (76 atoms): 6,396 s on 32 vCPUs (Intel Xeon).", "rev-vdW-DF2 single point of a molecule in VASP, after a rough start in RPBE (4 atoms): 45 s on 8 vCPUs (AMD EPYC).", "RPBE single point of a molecule in VASP, after a rough start in RPBE (4 atoms): 24 s on 8 vCPUs (AMD EPYC).", "HSE06-D3(BJ) single point of a molecule in VASP, after a rough start in RPBE (4 atoms): 23 s on 8 vCPUs (AMD EPYC).", "rev-vdW-DF2 single point in VASP, after a rough start in RPBE, 4 runs (72 to 76 atoms): 265 to 381 s each on 32 vCPUs (AMD EPYC).", "RPBE single point in VASP, after a rough start in RPBE, 4 runs (72 to 76 atoms): 219 to 261 s each on 32 vCPUs (AMD EPYC).", "HSE06-D3(BJ) single point in VASP, after a rough start in RPBE, 4 runs (72 to 76 atoms): 1,901 to 2,785 s each on 32 vCPUs (AMD EPYC).", "r²SCAN+rVV10 force constants by finite differences in VASP, 4 runs (72 to 76 atoms): 8,901 to 12,165 s each on 32 vCPUs (AMD EPYC, Intel Xeon).", "r²SCAN+rVV10 force constants by finite differences in VASP (4 atoms): 715 s on 8 vCPUs (AMD EPYC)."]}